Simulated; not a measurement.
{"formula": "Hf4NiIr3", "space_group": "I4/mmm", "property": "Bader charges", "method": {"name": "r²SCAN, with Bader's analysis of the density", "program": "our DFT code", "known_error": "In our tests on over 100 crystals, our DFT code's and VASP's mean charges of an element differed by 0.01 e in the median, and by about 0.3 e at most, in perchlorates, where our DFT code's match a calculation with all the electrons."}, "notes": ["Sites are numbered by element in the order of the structure's list, and are given only where an element's atoms differ by 0.05 e or more.", "A Bader charge is not an oxidation state: in a salt it's usually smaller, and in an alloy it also counts how the atoms share the space.", "Our own script averages the atoms' charges, and gives any maximum of the density on a bond between two like atoms of a non-metal or metalloid to those atoms.", "Electrons between the atoms, as in an electride, count as an atom's unless the density has a maximum there.", "The values leave out spin–orbit coupling."], "caution": "The crystal's structure or ground state is in some doubt; see the notes after the results.", "structure": {"cell": {"a": 4.582, "c": 13.123}, "sites": [["Hf", "8g", 0, 0.5, 0.1229], ["Ni", "2a", 0, 0, 0], ["Ir", "2b", 0, 0, 0.5], ["Ir", "4e", 0, 0, 0.234]], "relaxed_in": "r²SCAN", "starting_structure": "a calculated one from the Alexandria database"}, "values": {"mean_charges_e": {"Hf": 1.71, "Ni": -0.76, "Ir": -2.03}, "charges_of_unlike_sites_e": {"Ir1": -2.33, "Ir2": -1.87}, "mean_basin_volumes_Å3": {"Hf": 12.8, "Ni": 15.3, "Ir": 23.8}}, "ground_state": {"method": "r²SCAN", "program": "our DFT code", "energy_above_hull_meV_per_atom": 75, "magnetic_order": "ferromagnetic", "kind_of_order_is_decided_in_this_method": false}, "notes_on_the_results": {"notes": ["The remaining notes are on the crystal's structure and ground state.", "The magnetic order is undecided, since the lowest states are too close to rank with confidence. DFT often gives a metal weak moments that the real one lacks, so this one's may not be real."]}, "run_times": {"this_property": ["Our DFT code, r²SCAN single point with Bader charges (8 atoms, 800 k-points, spin-polarised): 89 s on 4 vCPUs (AMD EPYC)."]}}